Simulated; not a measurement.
{"formula": "KLiBe2F6", "space_group": "C2/c", "property": "refractive index and optical absorption", "method": {"name": "r²SCAN by independent particles, moved to HSE06's gap, without excitons, local fields, phonons or spin–orbit coupling", "program": "dft", "known_error": "In our tests on 54 crystals with direct gaps over 1.2 eV, it missed the refractive index measured below the gap by 3% on average, while Abbe numbers were about a quarter too high, and absorption near the edge was often only half the measured."}, "notes": ["The onsets rest on HSE06's gap, which is too narrow in such halides, and leave out excitons, which lower a real edge and so take back part of that error. In our tests on five, that gap lay from 1.5 eV under the measured edge of absorption to 0.3 above it.", "The remaining notes are on the crystal's structure and ground state.", "The gap of a halide in r²SCAN is typically 25 to 35% too narrow, by our tests."], "structure": {"cell": {"a": 9.553, "b": 9.298, "c": 5.124, "beta": 103.49}, "sites": [["K", "4e", 0, 0.199, 0.25], ["Li", "4e", 0, 0.5852, 0.25], ["Be", "8f", 0.2192, 0.0854, 0.8041], ["F", "8f", 0.1177, 0.4319, 0.1248], ["F", "8f", 0.1556, 0.2336, 0.74], ["F", "8f", 0.1585, 0.0116, 0.0371]], "relaxed_in": "r²SCAN", "starting_structure": "a calculated one from the Alexandria database"}, "values": {"refractive_index_at_long_wavelengths": 1.37, "electronic_permittivity": 1.89, "refractive_index_at_589_nm": 1.38, "birefringence_at_long_wavelengths": 0.003, "birefringence_at_589_nm": 0.003, "abbe_number": 140, "onset_of_direct_absorption_at_1_per_μm_eV": 10.17, "onset_above_band_gap_eV": 0.09, "onset_of_direct_absorption_at_10_per_μm_eV": 11.09, "direct_absorption_at_589_nm_per_μm": 0, "efficiency_of_an_ideal_solar_cell_0.5_μm_thick_by_direct_absorption_percent": 0.0}, "ground_state": {"method": "r²SCAN", "program": "dft", "energy_above_hull_meV_per_atom": 14, "magnetic_order": "none"}, "notes_on_the_results": {"notes": ["Every transition is moved up by 1.41 eV, which makes the least direct gap 10.08 eV, as in HSE06. That is also its band gap.", "The transition across r²SCAN's least direct gap, at Γ, is allowed: its Kane energy 2|p|²/m is 1.41 eV, as a mean over polarisations.", "Some polarisation reaches 1 per μm at 10.09 eV, and at 10.33 eV all of them do, a spread of 0.24 eV. The first polarisation lies nearly perpendicular to the ab plane and the last along b, 90° apart.", "Up to 17 eV, the mean ε₂, smoothed by 0.1 eV, has a peak of 1.5 at 16.0 eV."]}, "run_times": {"this_property": ["HSE06 single point with band energies (20 atoms, 24 k-points, bands at 3 k-points): 13 s on 16 vCPUs (Intel Xeon).", "r²SCAN single point with independent-particle optics (20 atoms, 75 k-points, 124 bands, k·p interpolation between the k-points): 43 s on 4 vCPUs (AMD EPYC).", "r²SCAN single point with independent-particle optics (20 atoms, 75 k-points, 1 k-point for the optics, 46 empty bands): 11 s on 4 vCPUs (AMD EPYC).", "Together these used 7.1 vCPU-minutes."]}}